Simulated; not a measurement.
{"material": "amorphous SiO₂/largely crystalline HfO₂ with an oxide layer of 75% Ca and 25% Mg", "family": "dipole layers between amorphous silica and largely crystalline hafnia", "design": {"dopant": "Ca", "codopant": "Mg", "share": 25}, "added_cations_1e14_per_cm2": {"Ca": 5.44, "Mg": 1.81}, "method": "Learned potentials made this structure. NEP89 quenched the two films, and PET-MAD relaxed them, and then, with every mass set to 25 u, melted the middle of the stack at 5000 K, held it at 3200 K for 4.5 ps, cooled it to 1400 K in 9 ps and then to 100 K, and relaxed it. r²SCAN at 500 eV (PAW, Γ point, dipole correction) then relaxed it for up to 12 steps, towards 0.12 eV/Å. Atoms tagged 0 stayed where the potentials put them, and those tagged 2 moved as one body. The undoped stacks' and crystalline oxides' values were calculated beforehand in the DFT code, with the same PAW files. A threshold shift is the vacuum step of a blank, which is the same stack with a layer of HfO₂, less this stack's.", "check_against_measurements": "This method missed its check: for six elements, differences between mean shifts were 0.32 V off, where 0.25 was allowed and predicting no change gives 0.44. That supports a large change's direction, and not its size. The other quantities are unchecked. No measured shift was compared for Ca.", "limits": "There is no silicon channel, gate metal or fixed charge, and the layer was put at the interface by hand. The potentials have no explicit long-range electrostatics. PET-MAD's energies favour large dipoles more than r²SCAN's do, so it probably exaggerates differences between layers. The slab's free faces can set its gap. The melt's height is fixed by an assumed volume for each oxide, which the added thickness mostly repeats.", "note": "This is one small glass. Its step scatters from glass to glass by 0.6 to 1.2 V, depending on the layer, so only the mean of many is a prediction. A state's shares are as the DFT code divides it among the atoms, and another division would give other shares.", "zero_of_the_shifts": "The blank only adds HfO₂ to HfO₂, which should shift nothing, yet its vacuum step lies 0.26 ± 0.05 V from that of the stack with no layer, for an unknown cause. So the zero of these shifts is unsure by about that much, and those from the blank were mostly more negative than the measured ones.", "threshold_shift_of_all_cells_V": {"mean": -0.756, "standard_error": 0.079, "cells": 127, "mean_from_the_stack_with_no_layer": -0.495}, "r2SCAN": {"vacuum_step_hafnia_less_silica_eV": -1.194, "slab_gap_eV": 3.7, "highest_filled_state_shares": {"O": 0.95, "Si": 0.02, "Hf": 0.01, "Ca": 0.01, "Mg": 0.0}, "lowest_empty_state_shares": {"O": 0.4, "Si": 0.0, "Hf": 0.6, "Ca": 0.0, "Mg": 0.0}, "threshold_shift_V": -0.446, "largest_force_left_eV_per_angstrom": 0.118, "dopants": {"Ca": {"effective_coordination_number": 4.31, "oxygen_bond_angstrom": 2.336, "share_of_its_oxygens_on_Si": 0.81, "share_of_its_oxygens_on_Hf": 0.29}, "Mg": {"effective_coordination_number": 4.88, "oxygen_bond_angstrom": 2.033, "share_of_its_oxygens_on_Si": 0.36, "share_of_its_oxygens_on_Hf": 0.73}}, "Si_O_Si_bridges": 42, "oxygens_on_one_Si": 13, "O_O_bonds": 0}, "HSE06_on_that_structure": {"vacuum_step_hafnia_less_silica_eV": -1.33, "slab_gap_eV": 4.753}, "structure_from_the_learned_potentials": {"cell_angstrom": [10.5, 10.5, 28.0], "elements": "O O Si O Si O Si O O O O Si O Si O O Si O O O O O O Si O O O O Si O O O Si Si Si O O Si O O Si O Si O O Si Si O O Si O Si Si O Si Si O O O O O O O O O O O Si O O Si Si O O Hf Hf O O O Hf Hf O O O O Hf Hf O Hf O Hf Hf O O O O O O O Hf Hf O O O O O O O O O Hf Hf O O O Hf Hf O O Hf O Hf O O O O Hf O Hf Hf O Hf Hf O O O O O Hf O Hf O O O Ca O Ca Ca O Mg Ca Ca Ca O O O Mg O O O", "tags": "0000110011101101010100000011000010000101101100111010111101000110010010101112212211121221222121112122111121111221121212222122211122211222121212211111111111111111", "positions_angstrom": [[2.664, 7.051, 7.267], [5.564, 3.476, 7.739], [6.219, 0.589, 6.769], [2.446, 10.055, 8.679], [4.421, 4.154, 11.412], [7.91, 2.458, 10.198], [6.163, 3.412, 6.238], [1.375, 8.033, 5.234], [6.249, 3.849, 15.228], [6.92, 6.565, 9.926], [9.379, 8.26, 11.201], [8.824, 4.387, 7.056], [5.341, 5.459, 11.658], [4.831, 1.116, 11.794], [7.292, 1.156, 7.881], [0.984, 7.285, 12.262], [5.41, 6.345, 5.745], [4.226, 6.974, 9.676], [6.736, 7.254, 5.435], [0.178, 10.222, 9.953], [0.376, 8.959, 7.486], [8.032, 5.595, 7.736], [9.531, 3.603, 8.296], [0.558, 3.048, 8.318], [3.46, 4.846, 8.317], [6.916, 9.828, 6.034], [5.491, 0.689, 13.201], [5.744, 0.964, 10.41], [0.179, 8.973, 5.888], [4.008, 6.889, 5.051], [3.392, 2.081, 8.339], [5.607, 4.732, 5.421], [1.351, 4.201, 11.206], [7.649, 8.38, 6.226], [3.836, 6.4, 8.194], [9.908, 4.815, 5.916], [5.872, 1.86, 5.772], [9.336, 9.857, 10.941], [5.21, 6.528, 7.343], [1.244, 7.897, 9.799], [1.611, 2.8, 14.264], [7.77, 8.082, 7.837], [5.511, 6.852, 10.755], [9.495, 6.603, 9.506], [9.162, 8.438, 5.589], [3.307, 0.58, 7.716], [8.083, 6.845, 8.79], [0.915, 3.833, 15.327], [1.178, 3.438, 12.622], [0.934, 4.253, 5.81], [0.191, 5.31, 11.03], [4.21, 3.451, 8.602], [7.222, 1.145, 9.637], [4.707, 2.842, 12.31], [1.04, 9.264, 8.927], [7.13, 5.284, 15.218], [0.987, 2.714, 5.189], [4.864, 3.523, 10.026], [1.383, 4.032, 7.34], [1.86, 5.415, 5.177], [4.829, 0.07, 7.465], [1.06, 3.11, 9.918], [9.633, 0.14, 12.295], [2.594, 0.757, 6.261], [7.766, 3.491, 6.257], [3.352, 0.493, 11.564], [0.278, 0.039, 5.381], [2.464, 6.873, 5.647], [7.428, 5.243, 16.923], [0.528, 1.597, 7.57], [0.12, 7.157, 10.866], [1.073, 1.298, 6.04], [3.16, 2.735, 14.534], [7.324, 10.299, 15.264], [5.982, 6.96, 17.356], [2.482, 8.732, 22.529], [1.011, 8.734, 21.135], [10.235, 3.552, 19.239], [8.982, 8.743, 20.928], [2.483, 1.73, 22.528], [6.678, 0.221, 17.023], [5.134, 1.702, 17.116], [1.315, 7.011, 15.597], [1.336, 10.483, 22.949], [6.24, 6.689, 15.303], [2.482, 5.228, 22.526], [10.399, 3.481, 21.413], [10.179, 0.015, 19.36], [7.736, 5.233, 22.513], [3.78, 6.98, 22.898], [5.145, 6.982, 21.423], [3.906, 1.664, 18.787], [3.779, 10.481, 22.904], [6.927, 8.732, 17.47], [1.339, 9.956, 15.739], [9.799, 8.844, 17.298], [8.982, 1.732, 20.931], [7.668, 3.561, 18.95], [1.014, 5.23, 21.13], [5.143, 10.482, 21.425], [8.771, 5.31, 18.786], [0.8, 1.449, 14.036], [1.902, 8.413, 17.962], [1.906, 5.506, 18.029], [3.728, 8.736, 20.943], [2.888, 4.693, 11.228], [4.36, 8.401, 16.924], [7.433, 6.847, 18.912], [7.776, 0.141, 18.777], [6.258, 8.733, 21.129], [5.146, 3.481, 21.422], [8.963, 1.827, 18.748], [2.552, 0.231, 18.536], [6.26, 1.73, 21.136], [4.893, 5.115, 17.346], [10.401, 6.982, 21.411], [0.782, 10.244, 17.643], [9.033, 6.985, 22.881], [6.59, 10.48, 22.947], [7.735, 8.733, 22.514], [8.986, 5.234, 20.928], [3.596, 5.015, 18.815], [1.335, 3.482, 22.949], [9.031, 10.485, 22.891], [3.732, 1.729, 20.942], [3.585, 8.599, 14.006], [2.6, 8.433, 15.658], [7.743, 1.983, 17.037], [7.737, 1.731, 22.518], [10.397, 10.485, 21.416], [3.78, 3.477, 22.898], [3.646, 8.853, 18.798], [6.309, 3.484, 17.414], [6.26, 5.233, 21.128], [6.591, 3.485, 22.944], [1.338, 6.979, 22.944], [4.591, 6.992, 19.183], [9.03, 3.484, 22.884], [8.554, 8.677, 18.821], [3.732, 5.228, 20.942], [0.847, 3.778, 17.398], [1.014, 1.733, 21.134], [6.592, 6.984, 22.942], [8.392, 5.372, 14.268], [5.836, 8.955, 13.884], [5.396, 8.087, 11.721], [3.032, 8.478, 11.884], [1.164, 1.101, 11.832], [2.613, 3.136, 18.298], [0.602, 6.962, 17.521], [0.097, 5.835, 14.194], [8.485, 4.433, 10.438], [9.639, 0.115, 14.586], [4.974, 10.403, 19.25], [5.004, 3.409, 19.275], [0.033, 1.722, 17.356], [5.032, 2.459, 14.287], [9.991, 5.255, 17.211], [8.04, 10.282, 10.074], [10.012, 7.003, 19.297]]}, "structure_after_r2SCAN": {"cell_angstrom": [10.5, 10.5, 28.0], "elements": "O O Si O Si O Si O O O O Si O Si O O Si O O O O O O Si O O O O Si O O O Si Si Si O O Si O O Si O Si O O Si Si O O Si O Si Si O Si Si O O O O O O O O O O O Si O O Si Si O O Hf Hf O O O Hf Hf O O O O Hf Hf O Hf O Hf Hf O O O O O O O Hf Hf O O O O O O O O O Hf Hf O O O Hf Hf O O Hf O Hf O O O O Hf O Hf Hf O Hf Hf O O O O O Hf O Hf O O O Ca O Ca Ca O Mg Ca Ca Ca O O O Mg O O O", "tags": "0000110011101101010100000011000010000101101100111010111101000110010010101112212211121221222121112122111121111221121212222122211122211222121212211111111111111111", "positions_angstrom": [[2.664, 7.051, 7.267], [5.564, 3.476, 7.739], [6.219, 0.589, 6.769], [2.446, 10.055, 8.679], [4.335, 4.246, 11.376], [7.836, 2.572, 10.214], [6.163, 3.412, 6.238], [1.375, 8.033, 5.234], [6.263, 3.843, 14.714], [6.974, 6.485, 9.924], [9.276, 8.303, 11.068], [8.824, 4.387, 7.056], [5.326, 5.513, 11.655], [4.72, 1.195, 11.672], [7.292, 1.156, 7.881], [0.894, 7.365, 12.158], [5.41, 6.345, 5.745], [4.227, 6.989, 9.661], [6.736, 7.254, 5.435], [0.095, 10.256, 9.85], [0.376, 8.959, 7.486], [8.032, 5.595, 7.736], [9.531, 3.603, 8.296], [0.558, 3.048, 8.318], [3.46, 4.846, 8.317], [6.916, 9.828, 6.034], [5.386, 0.741, 13.062], [5.661, 1.088, 10.313], [0.179, 8.973, 5.888], [4.008, 6.889, 5.051], [3.392, 2.081, 8.339], [5.607, 4.732, 5.421], [1.346, 4.229, 11.107], [7.649, 8.38, 6.226], [3.836, 6.4, 8.194], [9.908, 4.815, 5.916], [5.872, 1.86, 5.772], [9.244, 9.898, 10.83], [5.21, 6.528, 7.343], [1.242, 7.95, 9.767], [1.57, 2.746, 14.042], [7.77, 8.082, 7.837], [5.561, 6.864, 10.684], [9.566, 6.611, 9.456], [9.162, 8.438, 5.589], [3.307, 0.58, 7.716], [8.123, 6.813, 8.777], [0.841, 3.917, 14.903], [1.382, 3.322, 12.428], [0.934, 4.253, 5.81], [0.115, 5.262, 11.139], [4.21, 3.451, 8.602], [7.174, 1.258, 9.611], [4.488, 2.896, 12.257], [1.023, 9.304, 8.899], [7.146, 5.249, 14.606], [0.987, 2.714, 5.189], [4.863, 3.617, 10.021], [1.383, 4.032, 7.34], [1.86, 5.415, 5.177], [4.829, 0.07, 7.465], [1.122, 3.117, 9.864], [9.558, 0.182, 12.165], [2.594, 0.757, 6.261], [7.766, 3.491, 6.257], [3.278, 0.528, 11.387], [0.278, 0.039, 5.381], [2.464, 6.873, 5.647], [7.603, 5.232, 16.264], [0.528, 1.597, 7.57], [0.046, 7.219, 10.775], [1.073, 1.298, 6.04], [3.042, 2.598, 14.596], [7.354, 10.26, 14.884], [6.157, 6.983, 16.802], [2.666, 8.769, 21.956], [1.196, 8.772, 20.562], [10.403, 3.589, 18.688], [9.166, 8.78, 20.355], [2.668, 1.767, 21.955], [6.732, 0.232, 16.621], [5.227, 1.782, 16.492], [1.435, 6.985, 15.133], [1.52, 10.52, 22.376], [6.367, 6.706, 14.734], [2.667, 5.265, 21.953], [10.584, 3.518, 20.84], [10.346, 0.018, 18.796], [7.92, 5.27, 21.94], [3.965, 7.017, 22.326], [5.33, 7.019, 20.85], [4.046, 1.726, 18.213], [3.964, 10.518, 22.331], [7.075, 8.75, 17.016], [1.544, 9.949, 15.234], [9.939, 8.931, 16.702], [9.167, 1.769, 20.358], [7.852, 3.601, 18.382], [1.199, 5.267, 20.557], [5.328, 10.519, 20.852], [8.941, 5.34, 18.244], [0.683, 1.456, 13.818], [2.079, 8.447, 17.456], [2.091, 5.566, 17.507], [3.912, 8.773, 20.37], [2.842, 4.872, 11.116], [4.551, 8.448, 16.37], [7.599, 6.83, 18.333], [7.942, 0.167, 18.285], [6.442, 8.77, 20.556], [5.331, 3.518, 20.849], [9.129, 1.842, 18.187], [2.728, 0.266, 18.022], [6.444, 1.767, 20.563], [5.073, 5.162, 16.804], [10.585, 7.019, 20.838], [0.981, 10.294, 17.099], [9.217, 7.022, 22.308], [6.774, 10.517, 22.374], [7.919, 8.77, 21.941], [9.17, 5.271, 20.355], [3.78, 5.064, 18.268], [1.52, 3.519, 22.376], [9.215, 10.522, 22.318], [3.916, 1.766, 20.369], [3.684, 8.523, 13.538], [2.725, 8.391, 15.175], [7.86, 1.965, 16.521], [7.922, 1.768, 21.946], [10.582, 10.522, 20.843], [3.964, 3.514, 22.325], [3.833, 8.898, 18.24], [6.483, 3.52, 16.866], [6.444, 5.27, 20.555], [6.775, 3.522, 22.371], [1.522, 7.016, 22.371], [4.777, 7.035, 18.621], [9.215, 3.521, 22.311], [8.74, 8.712, 18.264], [3.916, 5.265, 20.369], [1.019, 3.85, 16.925], [1.198, 1.77, 20.561], [6.776, 7.021, 22.369], [8.279, 5.225, 13.467], [5.893, 9.006, 13.556], [5.514, 8.198, 11.49], [3.071, 8.538, 11.484], [1.092, 1.108, 11.648], [2.765, 3.204, 17.844], [0.766, 7.004, 17.019], [0.111, 5.868, 13.818], [8.198, 4.483, 11.146], [9.592, 0.072, 14.381], [5.183, 10.468, 18.618], [5.201, 3.434, 18.698], [0.201, 1.745, 16.837], [4.906, 2.361, 14.226], [10.153, 5.332, 16.692], [7.935, 10.364, 10.037], [10.179, 7.065, 18.738]]}, "run_times": ["melt and quench of 2 cells with the learned potential PET-MAD, 64 runs (160 atoms): 1,933 to 5,438 s each on 4 vCPUs (AMD EPYC, Intel Xeon).", "r²SCAN relaxation, 127 runs (160 atoms): 93 to 488 s each on 16 vCPUs (AMD EPYC, Intel Xeon).", "HSE06 single point, 4 runs (160 atoms): 426 to 916 s each on 16 vCPUs (AMD EPYC, Intel Xeon)."]}